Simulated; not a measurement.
{"material": "amorphous SiO₂/largely crystalline HfO₂ with an oxide layer of 50% Dy and 50% Sn", "family": "dipole layers between amorphous silica and largely crystalline hafnia", "design": {"dopant": "Sn", "codopant": "Dy", "share": 50}, "added_cations_1e14_per_cm2": {"Dy": 3.63, "Sn": 3.63}, "method": "Learned potentials made this structure. NEP89 quenched the two films, and PET-MAD relaxed them, and then, with every mass set to 25 u, melted the middle of the stack at 5000 K, held it at 3200 K for 4.5 ps, cooled it to 1400 K in 9 ps and then to 100 K, and relaxed it. r²SCAN in our DFT code at 500 eV (PAW, Γ point, dipole correction) then relaxed it for up to 12 steps, towards 0.12 eV/Å. Atoms tagged 0 stayed where the potentials put them, and those tagged 2 moved as one body. The undoped stacks' and crystalline oxides' values were calculated beforehand in our DFT code, with the same PAW files. A threshold shift is the vacuum step of a blank, which is the same stack with a layer of HfO₂, less this stack's. The learned potential is poor for open 4f shells, so it melted Y in place of Dy, and only the DFT relaxation tells the two apart. There Dy is trivalent, with its 4f electrons held in the core, so their levels are left out of the gap.", "check_against_measurements": "This method missed its check: for six elements, differences between mean shifts were 0.32 V off, where 0.25 was allowed and predicting no change gives 0.44. That supports a large change's direction, and not its size. The other quantities are unchecked. Measured with Dy alone, in other stacks: about −0.25 V from a 1 nm cap, of which an unknown share reached the interface (Van Elshocht et al., Journal of Vacuum Science and Technology B 27, 209, 2009). No measured shift was compared for Sn.", "limits": "There is no silicon channel, gate metal or fixed charge, and the layer was put at the interface by hand. The potentials have no explicit long-range electrostatics. PET-MAD's energies favour large dipoles more than r²SCAN's do, so it probably exaggerates differences between layers. The slab's free faces can set its gap. The melt's height is fixed by an assumed volume for each oxide, which the added thickness mostly repeats.", "note": "This is one small glass. Its step scatters from glass to glass by 0.6 to 1.2 V, depending on the layer, so only the mean of many is a prediction. A state's shares are as our DFT code divides it among the atoms, and another division would give other shares.", "caution": "Some of these results are doubtful; see the notes after them.", "zero_of_the_shifts": "The blank only adds HfO₂ to HfO₂, which should shift nothing, yet its vacuum step lies 0.26 ± 0.05 V from that of the stack with no layer, for an unknown cause. So the zero of these shifts is unsure by about that much, and those from the blank were mostly more negative than the measured ones. This layer's mean shift is negative from the blank and positive from the stack with no layer, so the calculation doesn't show which way it moves a threshold.", "threshold_shift_of_all_cells_V": {"mean": -0.231, "standard_error": 0.069, "cells": 121, "mean_from_the_stack_with_no_layer": 0.03}, "r2SCAN": {"vacuum_step_hafnia_less_silica_eV": -1.456, "slab_gap_eV": 3.555, "highest_filled_state_shares": {"O": 0.95, "Si": 0.03, "Hf": 0.01, "Dy": 0.01, "Sn": 0.0}, "lowest_empty_state_shares": {"O": 0.6, "Si": 0.03, "Hf": 0.1, "Dy": 0.02, "Sn": 0.24}, "threshold_shift_V": 0.091, "largest_force_left_eV_per_angstrom": 0.117, "dopants": {"Dy": {"effective_coordination_number": 5.84, "oxygen_bond_angstrom": 2.278, "share_of_its_oxygens_on_Si": 0.5, "share_of_its_oxygens_on_Hf": 0.6}, "Sn": {"effective_coordination_number": 5.04, "oxygen_bond_angstrom": 2.029, "share_of_its_oxygens_on_Si": 0.3, "share_of_its_oxygens_on_Hf": 0.75}}, "Si_O_Si_bridges": 41, "oxygens_on_one_Si": 14, "O_O_bonds": 0}, "structure_from_the_learned_potentials": {"cell_angstrom": [10.5, 10.5, 29.0], "elements": "O O O O O Si Si O Si Si Si Si O O O O O O Si O O O Si O Si Si O Si Si O O O O O O Si O O O O Si O O O O Si Si Si O O O Si Si Si O O O O O O O Si O O O Si O O Si Si O O Hf O O O Hf Hf O O O O Hf O O Hf O O Hf O Hf O O O Hf O O O O O Hf Hf O O O O O O O Hf O O O O O O O Hf Hf Hf Hf O O O O O Hf O O Hf Hf O O Hf Hf O O Hf Hf O Hf Hf O O Dy Sn O O O O O Dy O Dy Sn O O O O Sn O Sn O Dy O O", "tags": "0001110111010010110000111011001110100011000101001010110000100111100011111221121121211121112222111222211222222112111211222111222222121121121112211111111111111111111111", "positions_angstrom": [[0.65, 7.372, 8.574], [7.923, 1.244, 8.803], [8.606, 9.774, 5.79], [1.904, 2.724, 13.239], [2.948, 9.871, 10.322], [7.806, 6.626, 10.008], [7.054, 9.508, 6.233], [6.697, 7.095, 11.079], [8.043, 2.836, 9.194], [5.1, 6.913, 11.28], [3.577, 5.791, 7.165], [4.496, 9.624, 10.538], [9.646, 9.429, 8.098], [1.666, 3.479, 5.238], [9.02, 7.679, 10.086], [0.365, 2.667, 7.336], [0.12, 5.316, 11.305], [2.379, 6.196, 11.237], [6.63, 6.561, 6.968], [2.725, 1.775, 6.86], [2.504, 6.864, 6.566], [7.392, 6.573, 8.413], [2.429, 2.43, 11.758], [1.412, 1.279, 11.247], [4.998, 3.235, 15.558], [6.426, 0.661, 8.54], [5.474, 0.194, 9.802], [9.401, 4.27, 11.274], [10.016, 9.482, 6.53], [9.395, 3.806, 5.465], [9.389, 3.106, 10.127], [8.173, 5.211, 10.742], [4.63, 9.811, 12.168], [0.58, 0.2, 6.347], [3.87, 0.515, 14.272], [1.262, 1.297, 7.349], [8.175, 3.65, 7.778], [7.003, 2.709, 5.539], [6.708, 3.09, 10.042], [4.686, 5.39, 10.674], [0.353, 3.848, 6.19], [1.536, 0.612, 8.778], [5.041, 6.431, 7.257], [3.973, 1.866, 11.901], [3.737, 4.37, 6.419], [5.23, 6.214, 16.437], [5.783, 1.675, 5.848], [3.136, 2.977, 5.854], [8.318, 4.198, 17.67], [4.432, 2.27, 5.121], [4.115, 7.278, 15.983], [7.929, 3.869, 6.192], [3.098, 5.16, 10.212], [1.518, 0.031, 10.238], [6.676, 9.743, 7.806], [6.801, 7.912, 6.063], [5.627, 1.62, 7.483], [6.175, 0.134, 5.406], [1.177, 5.28, 13.711], [0.434, 5.36, 6.806], [0.163, 8.031, 6.113], [10.17, 8.463, 9.291], [0.383, 9.405, 10.403], [6.244, 1.305, 12.875], [4.618, 8.054, 10.208], [0.928, 6.899, 7.019], [2.892, 5.455, 8.596], [7.207, 5.324, 6.081], [4.762, 0.767, 12.924], [1.144, 6.09, 12.31], [2.637, 3.648, 10.67], [5.375, 6.474, 18.073], [10.234, 3.074, 17.534], [1.646, 0.241, 21.866], [10.39, 8.346, 23.876], [1.63, 6.517, 18.209], [7.08, 8.172, 18.658], [3.394, 1.658, 22.349], [1.551, 9.511, 14.848], [10.465, 1.082, 20.216], [6.895, 0.288, 23.821], [10.243, 7.367, 16.339], [10.392, 6.906, 22.352], [5.319, 9.106, 18.272], [3.279, 4.124, 19.951], [8.556, 5.278, 19.718], [5.142, 8.021, 22.062], [6.935, 9.55, 20.095], [1.785, 0.188, 19.7], [6.939, 1.545, 20.15], [5.143, 9.494, 23.451], [8.654, 5.492, 21.867], [3.393, 0.289, 23.822], [8.64, 8.018, 22.065], [1.585, 5.176, 19.668], [3.388, 1.482, 20.147], [6.282, 2.45, 16.254], [6.889, 8.347, 23.879], [5.142, 2.772, 22.059], [6.894, 5.537, 23.821], [5.143, 4.244, 23.45], [10.479, 7.72, 18.37], [7.354, 9.044, 16.765], [10.396, 5.538, 23.826], [3.393, 5.539, 23.824], [3.394, 8.348, 23.877], [8.654, 0.241, 21.867], [1.645, 5.491, 21.867], [10.395, 0.286, 23.824], [8.746, 5.866, 16.22], [1.63, 3.773, 18.01], [8.643, 2.77, 22.064], [3.476, 6.634, 20.164], [1.274, 9.173, 18.487], [3.488, 9.885, 16.598], [1.642, 8.019, 22.066], [3.387, 9.456, 19.934], [2.309, 0.736, 15.761], [3.391, 6.909, 22.351], [6.89, 6.908, 22.352], [1.643, 9.494, 23.452], [6.755, 6.447, 15.849], [6.914, 6.724, 20.201], [1.94, 1.202, 17.889], [5.148, 0.245, 21.866], [10.395, 3.097, 23.874], [8.643, 9.493, 23.451], [6.891, 3.098, 23.875], [1.646, 2.769, 22.062], [1.645, 4.243, 23.451], [8.622, 0.358, 19.756], [3.395, 3.097, 23.876], [9.006, 9.53, 14.288], [5.033, 5.27, 19.781], [6.892, 1.66, 22.351], [10.343, 6.656, 20.168], [0.599, 2.112, 15.686], [8.646, 4.243, 23.451], [5.116, 10.487, 19.808], [8.755, 1.674, 18.146], [6.829, 2.747, 18.357], [10.394, 1.656, 22.35], [5.144, 5.494, 21.865], [10.211, 4.122, 19.46], [3.333, 8.056, 18.18], [3.354, 2.689, 18.361], [4.623, 7.08, 12.784], [0.941, 7.628, 12.83], [4.755, 4.744, 16.105], [8.571, 6.652, 18.127], [5.226, 1.256, 18.263], [5.559, 0.047, 16.405], [9.963, 4.333, 15.829], [3.752, 8.511, 14.156], [0.005, 8.28, 14.466], [9.291, 3.62, 12.782], [5.077, 3.418, 13.988], [6.924, 4.164, 19.902], [9.046, 9.094, 18.916], [7.489, 8.389, 14.865], [8.777, 6.862, 14.387], [0.335, 3.516, 14.159], [5.062, 3.765, 18.368], [5.916, 3.25, 12.013], [3.676, 2.375, 16.2], [5.776, 9.212, 14.564]]}, "structure_after_r2SCAN": {"cell_angstrom": [10.5, 10.5, 29.0], "elements": "O O O O O Si Si O Si Si Si Si O O O O O O Si O O O Si O Si Si O Si Si O O O O O O Si O O O O Si O O O O Si Si Si O O O Si Si Si O O O O O O O Si O O O Si O O Si Si O O Hf O O O Hf Hf O O O O Hf O O Hf O O Hf O Hf O O O Hf O O O O O Hf Hf O O O O O O O Hf O O O O O O O Hf Hf Hf Hf O O O O O Hf O O Hf Hf O O Hf Hf O O Hf Hf O Hf Hf O O Dy Sn O O O O O Dy O Dy Sn O O O O Sn O Sn O Dy O O", "tags": "0001110111010010110000111011001110100011000101001010110000100111100011111221121121211121112222111222211222222112111211222111222222121121121112211111111111111111111111", "positions_angstrom": [[0.65, 7.372, 8.574], [7.923, 1.244, 8.803], [8.606, 9.774, 5.79], [2.044, 2.707, 13.286], [2.879, 9.818, 10.405], [7.773, 6.682, 10.006], [7.054, 9.508, 6.233], [6.67, 7.131, 11.095], [8.029, 2.843, 9.16], [5.052, 7.073, 11.233], [3.577, 5.791, 7.165], [4.462, 9.733, 10.472], [9.646, 9.429, 8.098], [1.666, 3.479, 5.238], [8.999, 7.715, 10.082], [0.365, 2.667, 7.336], [0.086, 5.598, 11.178], [2.386, 6.482, 10.983], [6.63, 6.561, 6.968], [2.725, 1.775, 6.86], [2.504, 6.864, 6.566], [7.392, 6.573, 8.413], [2.515, 2.541, 11.73], [1.494, 1.373, 11.232], [5.144, 3.852, 15.185], [6.426, 0.661, 8.54], [5.383, 0.3, 9.712], [9.48, 4.425, 11.176], [10.016, 9.482, 6.53], [9.395, 3.806, 5.465], [9.367, 3.215, 10.086], [8.108, 5.252, 10.787], [4.741, 10.124, 12.033], [0.58, 0.2, 6.347], [4.189, 1.048, 14.05], [1.262, 1.297, 7.349], [8.175, 3.65, 7.778], [7.003, 2.709, 5.539], [6.629, 3.156, 9.839], [4.664, 5.506, 10.685], [0.353, 3.848, 6.19], [1.536, 0.612, 8.778], [5.041, 6.431, 7.257], [4.086, 2.137, 11.648], [3.737, 4.37, 6.419], [5.452, 6.819, 16.081], [5.783, 1.675, 5.848], [3.136, 2.977, 5.854], [8.522, 4.875, 17.314], [4.432, 2.27, 5.121], [4.303, 7.876, 15.724], [7.929, 3.869, 6.192], [3.083, 5.265, 10.196], [1.5, 0.084, 10.259], [6.676, 9.743, 7.806], [6.801, 7.912, 6.063], [5.627, 1.62, 7.483], [6.175, 0.134, 5.406], [1.503, 5.421, 13.376], [0.434, 5.36, 6.806], [0.163, 8.031, 6.113], [10.176, 8.482, 9.293], [0.334, 9.475, 10.407], [6.449, 1.741, 12.56], [4.7, 8.188, 10.094], [0.928, 6.899, 7.019], [2.892, 5.455, 8.596], [7.207, 5.324, 6.081], [4.995, 1.146, 12.638], [1.221, 6.36, 12.106], [2.474, 3.853, 10.751], [5.676, 7.088, 17.694], [10.385, 3.73, 17.255], [1.907, 1.0, 21.439], [10.651, 9.106, 23.449], [1.849, 7.184, 17.784], [7.336, 8.871, 18.224], [3.654, 2.417, 21.922], [1.73, 10.113, 14.389], [10.712, 1.823, 19.755], [7.156, 1.047, 23.394], [10.463, 8.004, 15.915], [10.652, 7.666, 21.925], [5.554, 9.761, 17.866], [3.484, 4.853, 19.548], [8.743, 5.995, 19.325], [5.403, 8.78, 21.635], [7.196, 10.254, 19.669], [2.035, 0.874, 19.299], [7.184, 2.257, 19.747], [5.404, 10.253, 23.024], [8.914, 6.252, 21.439], [3.653, 1.048, 23.395], [8.9, 8.778, 21.637], [1.78, 5.885, 19.267], [3.653, 2.205, 19.729], [6.474, 3.132, 15.833], [7.15, 9.106, 23.452], [5.403, 3.532, 21.632], [7.155, 6.296, 23.394], [5.404, 5.003, 23.022], [10.708, 8.411, 17.941], [7.583, 9.686, 16.315], [10.656, 6.297, 23.399], [3.654, 6.298, 23.397], [3.654, 9.108, 23.45], [8.915, 1.0, 21.439], [1.906, 6.25, 21.44], [10.656, 1.046, 23.397], [8.963, 6.487, 15.83], [1.808, 4.419, 17.662], [8.904, 3.529, 21.637], [3.736, 7.366, 19.744], [1.511, 9.84, 18.128], [3.637, 10.461, 16.204], [1.903, 8.778, 21.638], [3.643, 10.172, 19.544], [2.5, 1.367, 15.358], [3.652, 7.668, 21.924], [7.151, 7.667, 21.925], [1.904, 10.253, 23.024], [6.958, 7.034, 15.445], [7.194, 7.461, 19.791], [2.257, 1.826, 17.515], [5.408, 1.004, 21.439], [10.656, 3.856, 23.446], [8.904, 10.252, 23.024], [7.152, 3.857, 23.448], [1.906, 3.529, 21.635], [1.906, 5.002, 23.024], [8.862, 1.049, 19.341], [3.656, 3.856, 23.448], [9.164, 10.11, 13.787], [5.245, 5.949, 19.385], [7.153, 2.419, 21.923], [10.59, 7.39, 19.746], [0.694, 2.593, 15.558], [8.907, 5.002, 23.024], [5.378, 11.174, 19.393], [8.917, 2.335, 17.731], [7.025, 3.42, 17.951], [10.655, 2.416, 21.922], [5.405, 6.253, 21.438], [10.41, 4.837, 19.121], [3.556, 8.73, 17.823], [3.536, 3.383, 17.974], [4.525, 7.399, 12.679], [1.09, 7.875, 12.664], [4.936, 5.374, 15.701], [8.807, 7.328, 17.703], [5.528, 1.89, 17.829], [5.728, 0.646, 15.981], [10.18, 4.927, 15.5], [3.833, 9.036, 13.952], [0.167, 8.898, 14.066], [9.47, 3.792, 12.679], [5.096, 3.94, 13.611], [7.123, 4.872, 19.498], [9.287, 9.805, 18.454], [7.674, 8.969, 14.443], [8.963, 7.443, 13.992], [0.507, 3.841, 13.983], [5.25, 4.413, 17.986], [6.182, 3.752, 11.799], [3.846, 3.013, 15.857], [5.929, 9.706, 14.209]]}, "notes_on_the_results": {"known_limit": "Where our DFT code holds a lanthanide's 4f shell in the core, it uses pslibrary's PAW files with an added f projector. That projector was set by agreement with VASP, so a repeat in VASP isn't wholly independent. "}, "run_times": ["melt and quench of 2 cells with the learned potential PET-MAD, 64 runs (166 atoms): 2,540 to 7,335 s each on 4 vCPUs (AMD EPYC, Intel Xeon).", "r²SCAN relaxation in our DFT code, 127 runs (166 atoms): 110 to 2,167 s each on 16 vCPUs (AMD EPYC, Intel Xeon).", "HSE06 single point in our DFT code, 3 runs (166 atoms): 571 to 743 s each on 16 vCPUs (AMD EPYC)."]}